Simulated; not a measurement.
{"formula": "Ag3PtF7", "space_group": "Cm", "property": "relaxed structure and formation energy", "method": {"name": "r²SCAN", "program": "our DFT code", "known_error": "On oxides and halides in our tests, it missed measured formation enthalpies by 0.07 eV per atom and volumes by 1% on average. Its competing phases and elements may have used any of our builds. Put on one zero, their energies agreed within 0.13 meV per atom in nine of ten, but about one magnetic run in fifty ended in another state."}, "notes": ["The values with spin–orbit coupling rest on a further run, with no atom moved. All the others leave it out. In our tests on six compounds, our DFT code and VASP differed by 0.01 eV per atom on average in the coupling's effect on the formation energy.", "The hull is built from a list of measured and predicted phases of these elements, in the same method. Most of those were relaxed by a learned potential and then loosely by DFT, which in a few left the potential's cell as it was.", "In our tests the cohesive energies of 22 transition metals missed by 0.4 eV per atom on average, and a compound carries its elements' errors in proportion.", "A label such as Ag1 counts that element's sites, in the structure's order.", "The formation energy is relative to fcc Ag, fcc Pt and F₂ molecules.", "Our list of phases has no other structure of this formula, so none was compared.", "r²SCAN puts Cu's and Ag's filled d levels too high, so such a compound's gap is typically 1 to 2 eV too narrow, and can close."], "caution": "Some of these results are doubtful; see the notes after them.", "values": {"formation_energy_eV_per_atom": -1.376, "energy_above_hull_meV_per_atom": 22, "cohesive_energy_eV_per_atom": 3.23, "band_gap_eV": 1.48, "gap_is_direct": false, "least_direct_gap_eV": 1.64, "density_g_per_cm3": 6.8, "volume_Å3_per_atom": 14.46, "magnetic_order": "none", "formation_energy_with_spin_orbit_eV_per_atom": -1.386, "band_gap_with_spin_orbit_eV": 1.41, "least_direct_gap_with_spin_orbit_eV": 1.58, "dimensions_of_bonding": 3, "is_polar": true, "nearest_neighbours_Å": {"Pt–F": 1.94, "Ag–F": 2.2}, "neighbours": {"Ag1": "5 F (1 at 2.22 and 4 at 2.53 to 2.70 Å) and 2 Ag at 2.92 Å [2 more F at 2.96 Å]", "Ag2": "7 F at 2.20 to 2.65 Å and 1 Ag at 2.92 Å", "Pt": "6 F (2 at 1.94, 1 at 1.95 and 3 at 1.96 Å) [PtF₆ octahedron, angles 86 to 94°]", "F1": "3 Ag (2 at 2.20 and 1 at 2.22 Å)", "F2, F3 and F4": "1 Pt at 1.95 to 1.96 Å and 3 Ag at 2.43 to 2.70 Å", "F5": "1 Pt at 1.94 Å and 2 Ag at 2.45 and 2.62 Å"}, "shortest_distances_of_other_pairs_Å": {"Ag–Pt": 3.5}, "lowest_mixture_of_other_formulas": [{"formula": "Ag2PtF6", "space_group": "P4_2/mnm", "share_of_atoms": 0.818, "formation_energy_eV_per_atom": -1.451, "structure_is_from": "OQMD"}, {"formula": "AgF", "space_group": "P6_3/mmc", "share_of_atoms": 0.182, "formation_energy_eV_per_atom": -1.159, "structure_is_from": "our own calculations"}], "energy_above_that_mixture_meV_per_atom": 22}, "structure": {"cell": {"a": 8.013, "b": 7.73, "c": 5.826, "beta": 118.15}, "sites": [["Ag", "2a", 0, 0, 0], ["Ag", "4b", 0.0078, 0.2309, 0.4014], ["Pt", "2a", 0.5022, 0, 0.9139], ["F", "2a", -0.0004, 0, 0.6179], ["F", "2a", 0.3703, 0, 0.1242], ["F", "2a", 0.6438, 0, 0.7187], ["F", "4b", 0.1605, 0.3144, 0.1427], ["F", "4b", 0.347, 0.1829, 0.6854]], "relaxed_in": "r²SCAN", "before_relaxation": {"source": "a calculated one from the Alexandria database", "space_group": "Cm", "cell": {"a": 8.302, "b": 7.782, "c": 6.344, "beta": 120.51}, "sites": [["Ag", "2a", 0, 0, 0], ["Ag", "4b", 0.0076, 0.2557, 0.4861], ["Pt", "2a", 0.5047, 0, 0.9977], ["F", "2a", 0.0001, 0, 0.6386], ["F", "2a", 0.3631, 0, 0.1751], ["F", "2a", 0.6566, 0, 0.8363], ["F", "4b", 0.1496, 0.3089, 0.2259], ["F", "4b", 0.3589, 0.1866, 0.7676]]}}, "notes_on_the_results": {"notes": ["DFT reaches this structure both by itself and after a learned potential has taken the relaxation's first steps. No distortion of lower symmetry was looked for, except any that an order of spins or orbitals brings, so the crystal may be unstable against one.", "The crystal's relaxation moved far from the starting structure.", "Through its 5 F, Ag1 shares edges with 2 Ag, and corners with 6 Ag (Ag–F–Ag 69 to 126°) and 4 Pt. Through its 7 F, Ag2 shares edges with 4 Ag and 2 Pt, and corners with 4 Ag and 2 Pt. Through its 6 F, Pt shares edges with 4 Ag, and corners with 8 Ag.", "The AgF in the mixture lies 20 meV per atom below a measured form, which is in space group Fm-3m (COD 9008598).", "No moments survive from a start with parallel spins.", "The band gap is indirect, from a point near k = (0.4, 0.17, −0.48) to Γ. The least direct gap lies at Γ. Here k is in the reciprocal axes of the conventional cell."]}, "run_times": {"relaxation_and_ground_state": ["The learned potential PET-MAD, first guess at the structure, which DFT may not use (11 atoms): 21 s on 4 vCPUs (Intel Xeon).", "Our DFT code, r²SCAN single point, 4 runs (11 atoms): from 9 s (36 k-points) to 27 s (245 k-points) on 4 vCPUs (AMD EPYC), summing to 68 s.", "Our DFT code, r²SCAN relaxation, 4 runs (11 atoms): from 10 s (36 k-points, 2 steps) to 28 s (60 k-points, 10 steps) on 4 vCPUs (AMD EPYC), summing to 73 s.", "Our DFT code, r²SCAN single point with band energies (11 atoms, 60 k-points, bands at 126 k-points): 9 s on 16 vCPUs (AMD EPYC).", "Our DFT code, r²SCAN single point with band energies (11 atoms, 60 k-points, bands at 20 k-points): 15 s on 4 vCPUs (AMD EPYC).", "Our DFT code, r²SCAN+SOC single point with band energies (11 atoms, 36 k-points, bands at 11 k-points): 12 s on 16 vCPUs (AMD EPYC).", "Together these used 17 vCPU-minutes."]}}